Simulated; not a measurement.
{"formula": "HfZrCSe", "space_group": "P-6m2", "property": "relaxed structure and formation energy", "method": {"name": "r²SCAN", "program": "dft", "known_error": "On compounds other than oxides and halides in our tests, it missed measured formation enthalpies by 0.06 eV per atom and volumes by 1.6% on average. Its competing phases and elements may have used any of our builds. Put on one zero, their energies agreed within 0.13 meV per atom in nine of ten, but about one magnetic run in fifty ended in another state."}, "notes": ["A learned potential took the relaxation's first steps, and DFT finished it. No distortion of lower symmetry was looked for, except any that an order of spins or orbitals brings, so the crystal may be unstable against one.", "The values with spin–orbit coupling rest on a further run, with no atom moved. All the others leave it out.", "The hull is built from a list of measured and predicted phases of these elements, in the same method. Most of those were relaxed by a learned potential and then loosely by DFT, which in a few left the potential's cell as it was.", "In our tests the cohesive energies of 22 transition metals missed by 0.4 eV per atom on average, and a compound carries its elements' errors in proportion.", "The states at the Fermi level are averaged over about 0.1 eV.", "A label such as Se1 counts that element's sites, in the structure's order."], "structure": {"cell": {"a": 3.458, "c": 12.497}, "sites": [["Hf", "2g", 0, 0, 0.3459], ["Zr", "2h", "1/3", "2/3", 0.1557], ["C", "2i", "2/3", "1/3", 0.2553], ["Se", "1a", 0, 0, 0], ["Se", "1d", "1/3", "2/3", 0.5]], "relaxed_in": "r²SCAN", "before_relaxation": {"source": "a calculated one from the Open Quantum Materials Database", "space_group": "P-6m2", "cell": {"a": 3.459, "c": 12.573}, "sites": [["Hf", "2g", 0, 0, 0.346], ["Zr", "2h", "1/3", "2/3", 0.1556], ["C", "2i", "2/3", "1/3", 0.2557], ["Se", "1a", 0, 0, 0], ["Se", "1d", "1/3", "2/3", 0.5]]}}, "values": {"formation_energy_eV_per_atom": -1.351, "energy_above_hull_meV_per_atom": 0, "cohesive_energy_eV_per_atom": 6.9, "band_gap_eV": 0.0, "states_at_fermi_level_per_eV_per_atom": 0.16, "unenhanced_sommerfeld_coefficient_mJ_per_K2_per_mol_of_atoms": 0.37, "density_g_per_cm3": 9.26, "volume_Å3_per_atom": 16.18, "magnetic_order": "none", "formation_energy_with_spin_orbit_eV_per_atom": -1.349, "band_gap_with_spin_orbit_eV": 0.0, "states_at_fermi_level_with_spin_orbit_per_eV_per_atom": 0.16, "dimensions_of_bonding": 3, "is_polar": false, "nearest_neighbours_Å": {"Hf–C": 2.29, "Zr–C": 2.35, "Hf–Se": 2.77, "Zr–Se": 2.79}, "neighbours": {"Hf": "3 C at 2.29 Å, 3 Se at 2.77 Å, 3 Zr at 3.10 Å and 6 Hf at 3.46 Å [HfC₃Se₃ octahedron, angles 77 to 98°]", "Zr": "3 C at 2.35 Å, 3 Se at 2.79 Å, 3 Hf at 3.10 Å and 6 Zr at 3.46 Å [ZrC₃Se₃ octahedron, angles 77 to 95°]", "C": "3 Hf at 2.29 Å and 3 Zr at 2.35 Å", "Se1": "6 Zr at 2.79 Å", "Se2": "6 Hf at 2.77 Å"}, "lowest_mixture_of_other_formulas": [{"formula": "HfZr3C2Se2", "space_group": "P3m1", "share_of_atoms": 0.5, "formation_energy_eV_per_atom": -1.37, "structure_is_from": "OQMD"}, {"formula": "Hf3ZrC2Se2", "space_group": "P3m1", "share_of_atoms": 0.5, "formation_energy_eV_per_atom": -1.329, "structure_is_from": "OQMD"}], "energy_above_that_mixture_meV_per_atom": -1}, "notes_on_the_results": {"notes": ["Through its 3 C and 3 Se, Hf shares a face with 1 Hf, edges with 6 Hf and 3 Zr, and corners with 6 Hf (Hf–Se–Hf 138°) and 3 Zr. Through its 3 C and 3 Se, Zr shares a face with 1 Zr, edges with 3 Hf and 6 Zr, and corners with 3 Hf and 6 Zr (Zr–Se–Zr 138°).", "The formation energy is relative to hcp Hf, ω-Zr (lower in r²SCAN than its usual form), graphite and trigonal Se.", "Another structure of this formula, one from OQMD in space group P6_3mc, lies 1 meV per atom below the crystal, which counts as a tie, and has nearly the same volume.", "No lower state came from starting with parallel spins.", "Its electrons could fill whole bands, but these overlap the next by at least 0.85 eV."]}, "run_times": {"relaxation_and_ground_state": ["The learned potential PET-MAD, first guess at the structure, which DFT may not use (8 atoms): 17 s on 4 vCPUs (AMD EPYC).", "r²SCAN single point, 5 runs (8 atoms): from 7 s (300 k-points, light settings) to 17 s (784 k-points) on 4 vCPUs (AMD EPYC), summing to 68 s.", "r²SCAN relaxation (8 atoms, 363 k-points, 5 steps): 19 s on 4 vCPUs (AMD EPYC).", "r²SCAN relaxation (8 atoms, 784 k-points, 4 steps): 14 s on 16 vCPUs (AMD EPYC).", "r²SCAN single point with band energies (8 atoms, 484 k-points, bands at 180 k-points): 35 s on 4 vCPUs (AMD EPYC).", "r²SCAN single point with density of states (8 atoms, 243 k-points, 1,944-point k-mesh for the density of states): 24 s on 4 vCPUs (AMD EPYC).", "r²SCAN+SOC single point with density of states (8 atoms, 243 k-points, 1,944-point k-mesh for the density of states): 27 s on 16 vCPUs (AMD EPYC).", "Together these used 22 vCPU-minutes."]}}